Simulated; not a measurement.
{"formula": "C16H20CuN4O6", "space_group": "P-1", "property": "phonon spectrum", "method": {"name": "harmonic phonons by finite displacements in r²SCAN+rVV10", "program": "Our DFT code for the forces and phonopy 4.13 for the dynamical matrices, with our own scripts for the force constants, their interpolation and the sums", "known_error": "In our tests of r²SCAN, 11 of 136 crystals with a measured structure had an imaginary mode, and in 7 crystals whose lowest mode was at 20i to 73i cm⁻¹, VASP's lay within 9 cm⁻¹ of it. Those tests had phonopy's usual interpolation, and not this one, which hasn't been tested against measurement. It's least sure for the softest sound waves, which it can make too stiff or too soft, above all in layers, chains or molecules."}, "notes": ["The force constants are from frozen waves at 8 distinct wavevectors, on a superlattice that is at least 8 Å across.", "The LO–TO splitting is from Born charges and ε∞ found by perturbation theory in our DFT code with PBEsol+U, on the crystal as relaxed in PBEsol+U, with a U of 7 eV on Cu, so the longitudinal modes and the highest frequency are less sure than the rest.", "The optical frequencies at Γ are without the shift of the longitudinal modes.", "The zone's boundary is listed only where a wave doubles the cell.", "A negative frequency is an imaginary one.", "Wavevectors q are in the reciprocal axes of the conventional cell.", "The remaining notes are on the crystal's structure and ground state.", "r²SCAN binds monovalent Cu in oxides too weakly against divalent Cu and the metal, by about 0.1 eV for each Cu atom in our test against measurement. So it makes Cu₂O unstable against CuO and Cu, though the real one is stable.", "Without a U, the gap in r²SCAN+rVV10 of a compound with moments on an open d shell can be several times too narrow.", "r²SCAN+rVV10 can choose the wrong magnetic order, or give one to a crystal that really has none."], "caution": "Some of these results are doubtful; see the notes after them.", "values": {"has_imaginary_modes": true, "most_imaginary_frequency_cm-1": -470, "most_imaginary_at": "Γ", "highest_frequency_cm-1": 3772, "optical_frequencies_at_gamma_cm-1": [-470, 47, 58, 64, 70, 76, 80, 99, 101, 107, 116, 118, 122, 128, 135, 135, 149, 157, 158, 165, 190, 199, 201, 202, 231, 232, 237, 246, 259, 268, 279, 299, 304, 329, 337, 410, 413, 453, 500, 507, 522, 528, 530, 546, 605, 623, 623, 646, 648, 651, 659, 660, 676, 685, 731, 741, 746, 775, 776, 812, 819, 826, 843, 850, 854, 884, 886, 938, 941, 960, 961, 972, 975, 987, 989, 1036, 1037, 1038, 1056, 1056, 1089, 1092, 1136, 1138, 1155, 1174, 1183, 1253, 1285, 1297, 1304, 1308, 1334, 1339, 1362, 1362, 1379, 1389, 1392, 1401, 1401, 1402, 1447, 1461, 1476, 1476, 1481, 1523, 1536, 1553, 1561, 1566, 1581, 1603, 1636, 1644, 1658, 1681, 3019, 3020, 3097, 3097, 3136, 3137, 3167, 3168, 3206, 3207, 3236, 3240, 3252, 3254, 3259, 3284, 3300, 3300, 3747, 3768], "highest_longitudinal_frequency_at_gamma_cm-1": 3772, "frequencies_at_zone_boundary_cm-1": {"q = (0, 1/2, 0)": [-470, 25, 31, 44, 49, 50, 63, 64, 82, 86, 89, 108, 110, 118, 119, 121, 124, 137, 140, 148, 156, 156, 167, 192, 201, 202, 202, 229, 229, 237, 250, 255, 268, 279, 298, 303, 329, 342, 410, 413, 453, 500, 508, 517, 528, 530, 550, 608, 623, 625, 646, 647, 652, 660, 661, 678, 686, 731, 741, 745, 776, 776, 812, 815, 830, 843, 850, 854, 884, 885, 938, 942, 960, 961, 972, 975, 987, 989, 1036, 1037, 1037, 1055, 1055, 1091, 1093, 1133, 1141, 1154, 1174, 1183, 1253, 1285, 1297, 1304, 1308, 1334, 1339, 1362, 1362, 1379, 1389, 1392, 1400, 1401, 1415, 1449, 1461, 1476, 1476, 1481, 1523, 1536, 1553, 1561, 1565, 1588, 1600, 1636, 1645, 1654, 1685, 3019, 3020, 3097, 3097, 3136, 3137, 3166, 3169, 3206, 3207, 3243, 3248, 3250, 3253, 3266, 3282, 3300, 3300, 3746, 3769], "q = (0, 1/2, 1/2)": [-470, 25, 39, 49, 56, 57, 63, 72, 86, 90, 91, 106, 109, 118, 123, 126, 134, 136, 144, 147, 154, 160, 163, 176, 191, 202, 205, 218, 227, 241, 249, 257, 262, 272, 282, 304, 347, 357, 410, 414, 449, 499, 505, 524, 526, 530, 548, 607, 623, 626, 646, 647, 652, 660, 661, 676, 687, 732, 741, 745, 775, 777, 812, 815, 831, 843, 850, 854, 884, 885, 938, 942, 959, 962, 972, 975, 987, 990, 1036, 1037, 1037, 1055, 1056, 1091, 1095, 1134, 1138, 1155, 1173, 1182, 1253, 1286, 1297, 1303, 1309, 1335, 1340, 1362, 1362, 1378, 1389, 1392, 1400, 1402, 1409, 1448, 1461, 1476, 1476, 1481, 1525, 1535, 1553, 1561, 1568, 1584, 1606, 1636, 1644, 1653, 1685, 3019, 3020, 3097, 3097, 3136, 3137, 3166, 3169, 3206, 3207, 3241, 3245, 3249, 3252, 3262, 3284, 3300, 3301, 3747, 3769], "q = (0, 0, 1/2)": [-470, 33, 35, 36, 42, 49, 53, 72, 80, 93, 94, 102, 112, 118, 125, 126, 132, 139, 146, 151, 151, 160, 170, 171, 191, 199, 205, 210, 232, 239, 255, 259, 265, 272, 286, 308, 344, 356, 410, 414, 449, 504, 506, 518, 526, 531, 548, 613, 624, 624, 646, 647, 653, 658, 661, 676, 685, 731, 741, 746, 775, 777, 812, 819, 826, 843, 850, 857, 885, 885, 938, 941, 959, 963, 972, 975, 987, 990, 1036, 1037, 1038, 1056, 1057, 1089, 1095, 1134, 1141, 1156, 1172, 1183, 1254, 1286, 1298, 1303, 1309, 1336, 1340, 1362, 1362, 1378, 1389, 1393, 1401, 1401, 1404, 1447, 1461, 1476, 1476, 1481, 1525, 1536, 1553, 1561, 1568, 1604, 1604, 1636, 1643, 1658, 1681, 3019, 3020, 3097, 3097, 3136, 3137, 3167, 3168, 3206, 3207, 3239, 3240, 3253, 3255, 3268, 3286, 3300, 3300, 3746, 3770], "q = (1/2, 0, 0)": [17, 45, 47, 63, 66, 69, 84, 92, 94, 95, 106, 110, 112, 118, 131, 131, 136, 140, 145, 151, 152, 169, 174, 195, 198, 201, 221, 231, 238, 239, 246, 266, 272, 299, 304, 330, 335, 393, 406, 431, 453, 467, 500, 508, 520, 530, 538, 606, 623, 624, 639, 646, 646, 652, 659, 659, 676, 685, 728, 741, 777, 781, 827, 837, 839, 841, 858, 868, 884, 886, 940, 943, 960, 961, 972, 972, 984, 986, 1033, 1036, 1038, 1058, 1059, 1091, 1094, 1132, 1138, 1154, 1173, 1185, 1254, 1286, 1298, 1302, 1309, 1336, 1340, 1362, 1364, 1376, 1389, 1393, 1398, 1398, 1401, 1446, 1464, 1466, 1466, 1480, 1524, 1535, 1554, 1561, 1566, 1589, 1608, 1636, 1644, 1665, 1666, 3020, 3022, 3097, 3097, 3137, 3137, 3167, 3168, 3206, 3207, 3237, 3237, 3253, 3253, 3260, 3262, 3300, 3301, 3751, 3756], "q = (1/2, 1/2, 0)": [30, 40, 53, 60, 68, 71, 87, 90, 91, 98, 109, 113, 114, 121, 124, 134, 135, 144, 149, 149, 150, 173, 174, 190, 195, 201, 227, 228, 232, 243, 247, 263, 270, 299, 302, 330, 336, 393, 406, 431, 454, 466, 503, 508, 519, 528, 537, 609, 622, 624, 634, 645, 651, 652, 659, 660, 676, 685, 728, 741, 778, 780, 828, 832, 841, 844, 863, 864, 884, 885, 939, 943, 960, 962, 972, 972, 984, 986, 1033, 1035, 1037, 1058, 1058, 1093, 1096, 1132, 1139, 1154, 1173, 1184, 1254, 1286, 1299, 1302, 1309, 1336, 1340, 1362, 1364, 1376, 1387, 1393, 1397, 1398, 1402, 1446, 1464, 1466, 1467, 1481, 1524, 1535, 1553, 1562, 1566, 1590, 1607, 1636, 1643, 1663, 1668, 3020, 3022, 3097, 3097, 3137, 3137, 3166, 3168, 3206, 3207, 3238, 3239, 3250, 3250, 3261, 3264, 3300, 3301, 3752, 3756], "q = (1/2, 1/2, 1/2)": [39, 52, 58, 62, 66, 78, 82, 93, 94, 106, 110, 114, 120, 124, 127, 129, 142, 143, 148, 150, 155, 167, 174, 178, 196, 204, 210, 224, 228, 249, 249, 254, 264, 282, 304, 345, 354, 394, 406, 431, 450, 467, 501, 506, 523, 525, 536, 609, 623, 624, 634, 645, 651, 652, 659, 660, 676, 685, 728, 741, 777, 782, 828, 832, 841, 843, 862, 865, 884, 885, 939, 943, 959, 963, 972, 972, 984, 986, 1033, 1035, 1037, 1058, 1058, 1092, 1096, 1134, 1137, 1155, 1172, 1183, 1254, 1288, 1298, 1301, 1309, 1336, 1340, 1362, 1364, 1376, 1388, 1391, 1398, 1399, 1402, 1446, 1463, 1466, 1467, 1481, 1525, 1533, 1554, 1561, 1566, 1590, 1607, 1636, 1643, 1663, 1668, 3020, 3022, 3097, 3097, 3136, 3137, 3166, 3168, 3206, 3207, 3239, 3239, 3250, 3250, 3262, 3264, 3301, 3301, 3751, 3756], "q = (1/2, 0, 1/2)": [42, 50, 52, 60, 62, 79, 81, 92, 94, 105, 107, 111, 117, 122, 125, 134, 144, 145, 148, 150, 161, 163, 170, 185, 195, 205, 209, 215, 237, 244, 253, 259, 261, 282, 309, 342, 354, 394, 406, 431, 449, 466, 506, 507, 521, 524, 538, 607, 623, 624, 639, 646, 646, 653, 657, 660, 675, 685, 728, 741, 778, 780, 827, 837, 840, 841, 856, 868, 885, 887, 939, 943, 959, 963, 972, 972, 984, 986, 1033, 1036, 1038, 1058, 1059, 1091, 1094, 1133, 1138, 1156, 1172, 1184, 1254, 1288, 1298, 1301, 1309, 1336, 1340, 1362, 1364, 1375, 1388, 1394, 1397, 1398, 1401, 1446, 1463, 1466, 1466, 1480, 1525, 1534, 1554, 1561, 1567, 1590, 1608, 1636, 1644, 1665, 1666, 3020, 3022, 3097, 3097, 3136, 3137, 3167, 3168, 3206, 3207, 3236, 3238, 3253, 3253, 3260, 3263, 3300, 3301, 3752, 3756]}, "dispersion_cm-1": {"(ζ, 0, 0)": {"ζ = 0": [-450, 0, 0, 0, 47, 60, 65, 70, 76, 80, 99, 101, 107, 118, 118, 123, 128, 135, "…", 3284, 3300, 3300, 3747, 3769], "ζ = 1/4*": [-274, 37, 42, 53, 57, 71, 73, 76, 86, 98, 102, 104, 113, 121, 127, "…", 3275, 3300, 3300, 3748, 3764], "ζ = 1/2": [17, 45, 47, 63, 66, 69, 84, 92, 95, 95, 106, 110, 113, 118, 131, "…", 3262, 3300, 3301, 3751, 3756]}, "(0, ζ, 0)": {"ζ = 0": [-470, 0, 0, 0, 47, 58, 65, 70, 77, 80, 99, 102, 107, 116, 118, 123, 129, "…", 3284, 3300, 3300, 3747, 3769], "ζ = 1/4*": [-470, 17, 18, 41, 48, 54, 56, 69, 80, 82, 91, 105, 112, 117, 118, "…", 3283, 3300, 3300, 3747, 3769], "ζ = 3/8*": [-470, 23, 26, 47, 50, 51, 58, 65, 81, 87, 89, 106, 114, 116, 119, "…", 3266, 3282, 3300, 3300, 3746, 3769], "ζ = 1/2": [-470, 25, 31, 44, 49, 50, 63, 64, 82, 86, 89, 108, 110, 118, 119, "…", 3266, 3282, 3300, 3300, 3746, 3769]}, "(0, 0, ζ)": {"ζ = 0": [-468, 0, 0, 0, 47, 58, 66, 70, 76, 80, 99, 101, 107, 116, 118, 124, 129, "…", 3284, 3300, 3301, 3747, 3771], "ζ = 1/4*": [-469, 16, 19, 46, 48, 55, 59, 65, 78, 87, 92, 100, 102, 117, 125, "…", 3285, 3300, 3300, 3747, 3771], "ζ = 1/2": [-470, 33, 35, 36, 42, 49, 53, 72, 80, 93, 94, 102, 112, 118, 125, "…", 3286, 3300, 3300, 3747, 3770]}}, "density_of_states": {"bin_width_cm-1": 200, "percent_of_modes": [17, 9, 7, 10, 11, 9, 9, 9, 4, 0, 0, 0, 0, 0, 0, 6, 7, 0, 1], "percent_imaginary": 0.6}, "mean_frequency_cm-1": null, "zero_point_energy_meV_per_atom": null, "vibrational_entropy_J_per_K_mol_atoms": null, "isochoric_heat_capacity_J_per_K_mol_atoms": null}, "structure": {"cell": {"a": 4.156, "b": 9.444, "c": 11.215, "alpha": 75.07, "beta": 85.74, "gamma": 79.32}, "sites": [["N", "2i", 0.2695, 0.9249, 0.87], ["N", "2i", 0.4025, 0.087, 0.2915], ["H", "2i", 0.0898, 0.4841, 0.1289], ["H", "2i", 0.1431, 0.2522, 0.4478], ["H", "2i", 0.1964, 0.8251, 0.3697], ["H", "2i", 0.1379, 0.71, 0.899], ["H", "2i", 0.2014, 0.4896, 0.753], ["H", "2i", 0.2431, 0.5739, 0.3382], ["H", "2i", 0.2596, 0.5168, 0.4816], ["H", "2i", 0.3234, 0.4338, 0.9102], ["H", "2i", 0.4547, 0.3062, 0.304], ["H", "2i", 0.4814, 0.8947, 0.2163], ["Cu", "1a", 0, 0, 0], ["C", "2i", 0.0356, 0.2914, 0.8598], ["C", "2i", 0.0821, 0.1415, 0.4697], ["C", "2i", 0.114, 0.902, 0.4267], ["C", "2i", 0.1278, 0.4418, 0.8481], ["C", "2i", 0.1968, 0.0435, 0.3961], ["C", "2i", 0.2816, 0.7887, 0.8454], ["C", "2i", 0.4635, 0.9972, 0.787], ["C", "2i", 0.4829, 0.7796, 0.7453], ["O", "2i", 0.1598, 0.1876, 0.9499], ["O", "2i", 0.1571, 0.7237, 0.2146], ["O", "2i", 0.294, 0.4836, 0.4064]], "relaxed_in": "r²SCAN+rVV10", "starting_structure": "a measured one from the Crystallography Open Database"}, "ground_state": {"method": "r²SCAN+rVV10", "program": "our DFT code", "energy_above_hull_meV_per_atom": 182, "magnetic_order": "ferromagnetic", "kind_of_order_is_decided_in_this_method": false}, "notes_on_the_results": {"notes": ["For the interpolation, each force constant, apart from the dipoles' part, which is summed by Ewald's method, is shared among its pair's periodic images, with weights that fall as the seventh power of their distance, and the shares are then adjusted to meet Born and Huang's conditions of rotational invariance and zero stress. That leaves the modes at the superlattice's own wavevectors as they were calculated.", "There are imaginary modes at 4 of the 8 wavevectors that were calculated. The lowest calculated mode is 470i cm⁻¹ at Γ. It has 94% of its kinetic energy on H, and moves the atoms mostly along a. H moves furthest. So the crystal would distort at 0 K, unless zero-point motion prevents it. Heat can make such a structure stable, which harmonic phonons can't show.", "The sums over the modes don't count as values, since they need every mode to be real. With every imaginary mode, which is 0.6% of all, taken as a real one of the same size, the sums over the zone give a mean frequency of 1126 cm⁻¹, a zero-point energy of 209.4 meV per atom, and at 298 K an entropy of 10.8 and a heat capacity of 9.7 J/(K·mol of atoms). The lowest gap in the spectrum runs from 431 to 449 cm⁻¹.", "The forces are those of its calculated ferromagnetic order at 0 K.", "The dispersion's lines are in the reciprocal axes of the conventional cell, and run from Γ up to the wave that doubles the primitive cell. A point with * is interpolated, which is least sure for the lowest branches, and can make a real mode imaginary, or an imaginary one real. At ζ = 0 the longitudinal modes have their shift for that direction. On a superlattice under 10 Å across, a low mode with * can be off by half or more, as one was in our test of HfVGe. Only the lowest and the highest modes are listed, and … stands for the rest.", "The remaining notes are on the crystal's structure and ground state.", "Its volume ends 7% smaller and its cell's a ends 12% shorter than in the measured structure from which it began. The calculation leaves out thermal and zero-point expansion.", "The magnetic order is undecided, since the lowest states are too close to rank with confidence."]}, "run_times": {"this_property": ["Our DFT code, r²SCAN+rVV10 single point, 649 runs (spin-polarised): from 26 s (47 atoms, 96 k-points) to 4.9 min (94 atoms, 48 k-points) on 16 vCPUs, summing to 17 h.", "Our DFT code, PBEsol+U single point, 2 runs (47 atoms, 24 k-points, spin-polarised): 13 to 16 s each on 16 vCPUs (Intel Xeon).", "Our DFT code, PBEsol+U search for the lowest filling of the orbitals (47 atoms, 8 k-points, spin-polarised, light settings): 13 s on 4 vCPUs (AMD EPYC).", "Our DFT code, PBEsol+U relaxation, 3 runs (47 atoms, spin-polarised): from 19 s (24 k-points, 2 steps) to 49 s (24 k-points, 20 steps) on 16 vCPUs, summing to 92 s.", "Our DFT code, PBEsol+U single point with band energies, 2 runs (47 atoms, 84 k-points, spin-polarised): 28 s (bands at 66 k-points) and 77 s (bands at 112 k-points) on 16 vCPUs.", "Our DFT code, PBEsol+U DFPT permittivity and Born charges with their ground state (47 atoms, 36 k-points, further k-points of its own for the field's response, spin-polarised): 2.2 min on 16 vCPUs (Intel Xeon).", "phonopy, phonon spectrum and thermal properties from given force constants (47 atoms): 24 s on 4 vCPUs (AMD EPYC).", "phonopy, phonon spectrum and thermal properties from given force constants (47 atoms): 4.9 min on 1 vCPU (Intel Xeon).", "phonopy, phonon density of states from given force constants (47 atoms): 63 s on 1 vCPU (Intel Xeon).", "phonopy, phonon dispersion from given force constants (47 atoms): 3 s on 1 vCPU (Intel Xeon).", "Together these used 271 vCPU-hours."]}}